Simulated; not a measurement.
{"property": "hyperfine couplings of a paramagnetic defect, as ESR and ENDOR would see them", "host": "4H-SiC", "formula": "SiC", "defect": "Ag on a site of Si", "symbol": "Ag_Si", "charge": 0, "spin_S": "3/2", "lies_on": "the hexagonal site of Si", "method": "Every coupling is calculated by DFT, and not measured, in the plane-wave PAW program VASP 6.6.1 (a patched build), with the tensors as in Szász, Hornos, Marsman and Gali (Phys. Rev. B 88, 075202). Each is under its method's name: the screened hybrid HSE06; DD-PBE0, an unscreened hybrid with a share of 1/ε∞ = 0.151 of exact exchange (with ε∞ from r²SCAN in our DFT code); the meta-GGA r²SCAN; or the GGA PBEsol. With less exact exchange a trapped carrier tends to spread further. The cell has 160 sites, on r²SCAN's lattice from our DFT code, with the Γ point alone, a cutoff of 400 eV and the PAW files Ag_sv_GW, C and Si_GW. The starting structure and the spin came from an earlier search over sites, shapes and spins, in r²SCAN and HSE06 in our DFT code. HSE06 relaxed it at that spin, aiming at forces under 0.05 eV/Å. Each method was then made self-consistent at that one structure and spin, from HSE06's orbitals. To show the one k-point's error, which is probably smaller in the hybrids, PBEsol was also run on a 2×2×2 Monkhorst–Pack mesh. The contact term includes VASP's perturbative term for the core's polarisation at Ag and C, which VASP finds with a GGA's potential in every method. It leaves out the frozen core's polarisation at Si. No zero-field splitting is given, since this method can't give one for spins on heavier atoms or on separate anions. The calculation is scalar-relativistic, with no spin–orbit coupling, and so has no g shift and no orbital term. It has no vibrations either. Nuclear spins, moments and abundances are from EasySpin's table, after Stone (IAEA INDC(NDS)-0658 and 0650).", "lab_check": "For transition-metal guests' own nuclei, the method missed its check against 28 measured couplings: HSE06's median error in a coupling's size was 39%, with 8 within 30%. DD-PBE0's was 39%, r²SCAN's 51% and PBEsol's 48%. Even the 16 d³ and d⁵ ions of V to Fe, which have little orbital moment, were all too small in size in HSE06, by 30 to 57%. The 5 d⁷ and d⁸ ions of Co, Ni and Cu, whose orbital term is left out, were all too large, by 15 to 216%. For nuclei other than transition-metal guests' own, the method passed its check against 73 measured couplings of 45 centres: HSE06's median error in a coupling's size was 7%, with 65 within 30%. DD-PBE0's was 7%, r²SCAN's 10% and PBEsol's 19%. HSE06's median error in 16 measured quadrupole couplings' sizes was 8%, and 58 of 71 centres had the point group of their source's model. Signs weren't checked, and many of the measured values were read from abstracts or from others' tables. Another 8 measured centres have no finished calculation.", "known_error": "In tests in HSE06 on a few centres, the largest coupling of the atom with the most spin changed by up to 7% in a cell twice as large (5 centres, in SiC, AlN, Si₃N₄ and HfO₂), by up to 3% with a higher cutoff and finer grids (9 centres), and by under 1% when relaxed further (10). In the first two of those tests, weaker couplings changed by up to 11% and 6%. All of those were at the Γ point. For five more centres in smaller cells of InGaZnO₄, In₂O₃ and ZnO, three of them at a mean-value point, the higher cutoff and finer grids changed none by over 4%. In narrower gaps the spin reaches further, and the errors are larger: for Se⁺ in Si, in PBEsol, 512 sites on a mesh changed the nearest Si's coupling by about 20%, and a weaker one by over a factor of two. Each PAW file was tested on a few small radicals or free ions, against all-electron X2C in PySCF in the same functional, with the coupling's operator by our own code. Each isotope below has VASP's error in a for the worst test with s-like spin, and for the worst with pure p or d spin, whose a comes from polarisation alone, where there was such a test. Those errors are percentages of the all-electron HSE06 value, and a positive one lies on the side away from zero. With p or d spin, much of r²SCAN's and PBEsol's difference from HSE06 in a is this error in the core's treatment, so b and the atoms' spins compare the functionals more fairly. The field gradients weren't tested in that way. Quadrupole couplings of B, Zn, Ga, Ge and In may be somewhat off. Searching 47 defects again, with three times the random moves, found a state that was over 0.1 eV lower at 5 of their 154 stable charges (3%), all in oxides.", "definitions": "Couplings are for H = S·A·I, with the state's whole spin S, and include the sign of the isotope's magnetic moment. The isotropic part a is the contact term. The axial part b is half of the dipolar principal value of largest size, so an axial tensor has a + 2b along its axis and a − b across it. At g = 2, 28.0 MHz splits a line by 1 mT. Vzz is the electric field gradient's principal value of largest size, and η is |Vxx − Vyy|/|Vzz|. In the methods other than HSE06, b and Vzz are from the principal values whose axes lie nearest to HSE06's. An atom's spin is the net spin, in electrons, of all the space that is nearer to it than to any other atom, so a vacancy's is shared among its neighbours. The parts by angular momentum are those within its PAW sphere, which misses much of a diffuse orbital and can take in some of a neighbour's. Places are in Å from the defect's middle. They and the axes are in the Cartesian frame of the primitive cell below. A small v is a vacancy.", "notes": ["Another state, with Sz = 1/2, was relaxed too, and in HSE06 lies 0.17 eV above this one. That one has opposed spins, and so is a mixture of spin states, whose own energies usually lie further apart.", "Spin lies in the d shell of Ag. Except in high-spin d⁵ and octahedral d³, the missing orbital term can change its couplings by up to a factor of three, or even their sign."], "structure_in_HSE06": {"in_words": "One Ag lies on a 4-fold site of Si, with 4 C at 2.14 to 2.15 Å.", "atoms_as_element_x_y_z_spin": ["Ag 0.00 0.00 0.00 0.46", "C 0.00 -2.01 -0.71 0.44", "C -1.75 1.01 -0.71 0.44", "C 1.75 1.01 -0.71 0.44", "C 0.00 0.00 2.15 0.44"]}, "spin_on_all_atoms_by_element": {"HSE06": {"Ag": 0.46, "C": 2.34, "Si": 0.2}, "DD-PBE0": {"Ag": 0.47, "C": 2.3, "Si": 0.22}, "r²SCAN": {"Ag": 0.46, "C": 2.35, "Si": 0.18}, "PBEsol": {"Ag": 0.47, "C": 2.23, "Si": 0.29}, "PBEsol on the mesh": {"Ag": 0.48, "C": 2.21, "Si": 0.3}}, "isotopes": {"¹⁰⁷Ag": {"I": "1/2", "γ/2π_MHz/T": -1.731, "natural_abundance_percent": 51.839, "tests_on_radicals": {"with pure d spin": {"all_electron_a_in_HSE06_MHz": 108, "VASP's_error_percent": {"HSE06": 2}}, "with s-like spin": {"all_electron_a_in_HSE06_MHz": -1759, "VASP's_error_percent": {"HSE06": 1, "r²SCAN": 1, "PBEsol": 0}}, "VASP's_error_in_b_in_HSE06_percent": 1}}, "¹³C": {"I": "1/2", "γ/2π_MHz/T": 10.708, "natural_abundance_percent": 1.07, "tests_on_radicals": {"with s-like spin": {"all_electron_a_in_HSE06_MHz": 288, "VASP's_error_percent": {"HSE06": 1, "r²SCAN": 9, "PBEsol": 5}}, "with pure p spin": {"all_electron_a_in_HSE06_MHz": 83.2, "VASP's_error_percent": {"HSE06": 5, "r²SCAN": 40, "PBEsol": 19}}, "VASP's_error_in_b_in_HSE06_percent": 3}}, "²⁹Si": {"I": "1/2", "γ/2π_MHz/T": -8.465, "natural_abundance_percent": 4.6832, "tests_on_radicals": {"with s-like spin": {"all_electron_a_in_HSE06_MHz": -416, "VASP's_error_percent": {"HSE06": 1, "r²SCAN": -5, "PBEsol": 2}}, "with pure p spin": {"all_electron_a_in_HSE06_MHz": -145, "VASP's_error_percent": {"HSE06": 3, "r²SCAN": -15, "PBEsol": 8}}, "VASP's_error_in_b_in_HSE06_percent": -1}}}, "about_the_shells": "No symmetry was imposed on the runs. The approximate point group has those of the crystal's operations that keep the nearby atoms within 0.07 Å (0.2 Å in a flexible network, if its bonds match), and the main spins and their couplings within 15%, in HSE06 or on a mesh if one was run. Spins and tensors are averaged over it, since the supercell and its k-point often have less symmetry than the defect. Where they split like nuclei by more than that, the group found is too low. A shell is the nuclei of one element that lie about as far from the defect's middle and whose principal values match within about 5% of the largest, by symmetry or by chance. Its values are their mean, and its place, neighbours and axis are those of one of them. Only the defect's own atoms, those with the most spin and the most strongly coupled are given, and none that lies nearly as close to the defect's image in the next cell. The values are for one frozen structure, whose spin can be gathered on fewer atoms than ESR finds. A real centre that hops or tunnels between like distortions shows their average, and one on another of the host's sites may differ.", "approximate_point_group": "C3v", "shells": [{"nucleus": "¹⁰⁷Ag", "count": 1, "role": "the defect's own and the one with the most spin in HSE06", "place_Å": "0.00 0.00 0.00", "neighbours": "4 C at 2.14 to 2.15 Å", "spin_on_each_atom": {"HSE06": 0.464, "DD-PBE0": 0.472, "r²SCAN": 0.463, "PBEsol": 0.474, "PBEsol on the mesh": 0.482}, "spin_in_its_sphere_in_HSE06": {"s": -0.013, "p": 0.081, "d": 0.251, "f": 0.002}, "isotropic_a_MHz": {"HSE06": 49.9, "DD-PBE0": 40.8, "r²SCAN": 45.1, "PBEsol": 19.9, "PBEsol on the mesh": 20.2}, "core's_part_of_a_in_HSE06_MHz": 4.51, "axial_b_MHz": {"HSE06": -0.01, "DD-PBE0": -0.02, "r²SCAN": 0.0, "PBEsol": 0.03, "PBEsol on the mesh": 0.08}, "principal_values_in_HSE06_MHz": [49.9, 49.9, 49.9]}, {"nucleus": "¹³C", "count": 4, "place_Å": "0.00 0.00 2.15", "from_the_nearest_atom_with_the_most_spin_Å": 2.15, "neighbours": "3 Si at 1.85 Å and 1 Ag at 2.15 Å", "spin_on_each_atom": {"HSE06": 0.444, "DD-PBE0": 0.425, "r²SCAN": 0.431, "PBEsol": 0.379, "PBEsol on the mesh": 0.382}, "spin_in_its_sphere_in_HSE06": {"s": 0.014, "p": 0.238}, "isotropic_a_MHz": {"HSE06": 15.2, "DD-PBE0": 12.9, "r²SCAN": 23.3, "PBEsol": 9.89, "PBEsol on the mesh": 10.6}, "core's_part_of_a_in_HSE06_MHz": -16.5, "axial_b_MHz": {"HSE06": 13.0, "DD-PBE0": 12.4, "r²SCAN": 13.0, "PBEsol": 10.4, "PBEsol on the mesh": 10.6}, "principal_values_in_HSE06_MHz": [41.2, 2.25, 2.04], "axis_of_b_in_HSE06": "0.00 0.00 1.00"}, {"nucleus": "¹³C", "count": 6, "place_Å": "-4.65 0.89 -0.63", "from_the_nearest_atom_with_the_most_spin_Å": 4.78, "neighbours": "4 Si at 1.87 to 1.89 Å", "spin_on_each_atom": {"HSE06": 0.042, "DD-PBE0": 0.043, "r²SCAN": 0.045, "PBEsol": 0.048, "PBEsol on the mesh": 0.043}, "spin_in_its_sphere_in_HSE06": {"s": 0.003, "p": 0.025}, "isotropic_a_MHz": {"HSE06": 4.28, "DD-PBE0": 4.05, "r²SCAN": 5.38, "PBEsol": 3.78, "PBEsol on the mesh": 5.13}, "core's_part_of_a_in_HSE06_MHz": -1.69, "axial_b_MHz": {"HSE06": 1.63, "DD-PBE0": 1.68, "r²SCAN": 1.74, "PBEsol": 1.75, "PBEsol on the mesh": 1.53}, "principal_values_in_HSE06_MHz": [7.54, 2.68, 2.6], "axis_of_b_in_HSE06": "0.97 -0.19 0.14"}, {"nucleus": "¹³C", "count": 6, "place_Å": "0.00 -3.57 -3.16", "from_the_nearest_atom_with_the_most_spin_Å": 4.77, "neighbours": "4 Si at 1.88 Å", "spin_on_each_atom": {"HSE06": 0.032, "DD-PBE0": 0.033, "r²SCAN": 0.034, "PBEsol": 0.036, "PBEsol on the mesh": 0.037}, "spin_in_its_sphere_in_HSE06": {"s": 0.002, "p": 0.018}, "isotropic_a_MHz": {"HSE06": 4.32, "DD-PBE0": 4.09, "r²SCAN": 4.97, "PBEsol": 3.7, "PBEsol on the mesh": 3.85}, "core's_part_of_a_in_HSE06_MHz": -1.15, "axial_b_MHz": {"HSE06": 1.2, "DD-PBE0": 1.23, "r²SCAN": 1.28, "PBEsol": 1.28, "PBEsol on the mesh": 1.32}, "principal_values_in_HSE06_MHz": [6.72, 3.15, 3.08], "axis_of_b_in_HSE06": "0.00 0.80 0.59"}, {"nucleus": "²⁹Si", "count": 6, "place_Å": "3.11 0.00 0.01", "from_the_nearest_atom_with_the_most_spin_Å": 3.11, "neighbours": "4 C at 1.84 to 1.89 Å", "spin_on_each_atom": {"HSE06": 0.012, "DD-PBE0": 0.014, "r²SCAN": 0.011, "PBEsol": 0.019, "PBEsol on the mesh": 0.019}, "spin_in_its_sphere_in_HSE06": {"s": -0.002, "p": -0.004, "d": 0.01}, "isotropic_a_MHz": {"HSE06": 6.1, "DD-PBE0": 5.13, "r²SCAN": 5.42, "PBEsol": 3.03, "PBEsol on the mesh": 2.12}, "axial_b_MHz": {"HSE06": -0.26, "DD-PBE0": -0.29, "r²SCAN": -0.27, "PBEsol": -0.33, "PBEsol on the mesh": -0.31}, "principal_values_in_HSE06_MHz": [6.4, 6.3, 5.59], "axis_of_b_in_HSE06": "0.84 -0.49 0.24"}, {"nucleus": "²⁹Si", "count": 3, "place_Å": "0.00 -1.80 2.55", "from_the_nearest_atom_with_the_most_spin_Å": 3.13, "neighbours": "4 C at 1.85 to 1.89 Å", "spin_on_each_atom": {"HSE06": 0.012, "DD-PBE0": 0.013, "r²SCAN": 0.01, "PBEsol": 0.016, "PBEsol on the mesh": 0.016}, "spin_in_its_sphere_in_HSE06": {"s": -0.002, "p": -0.003, "d": 0.009}, "isotropic_a_MHz": {"HSE06": 5.33, "DD-PBE0": 4.47, "r²SCAN": 4.74, "PBEsol": 2.61, "PBEsol on the mesh": 2.68}, "axial_b_MHz": {"HSE06": -0.31, "DD-PBE0": -0.34, "r²SCAN": -0.31, "PBEsol": -0.39, "PBEsol on the mesh": -0.42}, "principal_values_in_HSE06_MHz": [5.67, 5.62, 4.71], "axis_of_b_in_HSE06": "0.00 0.99 -0.16"}, {"nucleus": "²⁹Si", "count": 3, "place_Å": "0.00 -1.80 -2.55", "from_the_nearest_atom_with_the_most_spin_Å": 3.12, "neighbours": "4 C at 1.85 to 1.88 Å", "spin_on_each_atom": {"HSE06": 0.012, "DD-PBE0": 0.013, "r²SCAN": 0.01, "PBEsol": 0.017, "PBEsol on the mesh": 0.017}, "spin_in_its_sphere_in_HSE06": {"s": -0.002, "p": -0.005, "d": 0.009}, "isotropic_a_MHz": {"HSE06": 5.0, "DD-PBE0": 4.16, "r²SCAN": 4.54, "PBEsol": 2.43, "PBEsol on the mesh": 2.65}, "axial_b_MHz": {"HSE06": -0.18, "DD-PBE0": -0.21, "r²SCAN": -0.18, "PBEsol": -0.25, "PBEsol on the mesh": -0.26}, "principal_values_in_HSE06_MHz": [5.26, 5.1, 4.65], "axis_of_b_in_HSE06": "0.00 -0.08 1.00"}, {"nucleus": "²⁹Si", "count": 3, "place_Å": "-3.09 1.78 -5.05", "from_the_nearest_atom_with_the_most_spin_Å": 6.18, "neighbours": "4 C at 1.88 to 1.89 Å", "spin_on_each_atom": {"HSE06": 0.004, "DD-PBE0": 0.005, "r²SCAN": 0.005, "PBEsol": 0.005, "PBEsol on the mesh": 0.005}, "spin_in_its_sphere_in_HSE06": {"p": 0.002, "d": 0.001}, "isotropic_a_MHz": {"HSE06": -0.83, "DD-PBE0": -0.83, "r²SCAN": -1.02, "PBEsol": -0.75, "PBEsol on the mesh": -1.08}, "axial_b_MHz": {"HSE06": -0.3, "DD-PBE0": -0.31, "r²SCAN": -0.33, "PBEsol": -0.32, "PBEsol on the mesh": -0.33}, "principal_values_in_HSE06_MHz": [-1.44, -0.55, -0.51], "axis_of_b_in_HSE06": "-0.06 0.03 1.00"}], "agreement_between_methods": {"about": "Each is against HSE06. The overlap is 1 − Σ|s − s′|/Σ(|s| + |s′|) over all atoms, and is 1 where their spins are the same. The counts and the mean are over the shells above that have a principal value of 5 MHz or more in HSE06, and the mean is of the changes' sizes, in the principal value whose axis lies nearest to that of HSE06's largest.", "DD-PBE0": {"overlap_of_the_atoms'_spins": 0.97, "shells_with_the_same_sign_of_a": "7 of 7", "same_strongest_shell": true, "mean_change_in_the_largest_principal_value_percent": 11}, "r²SCAN": {"overlap_of_the_atoms'_spins": 0.98, "shells_with_the_same_sign_of_a": "7 of 7", "same_strongest_shell": false, "mean_change_in_the_largest_principal_value_percent": 13}, "PBEsol": {"overlap_of_the_atoms'_spins": 0.91, "shells_with_the_same_sign_of_a": "7 of 7", "same_strongest_shell": false, "mean_change_in_the_largest_principal_value_percent": 34}}, "host_crystal": {"space_group": "P6_3mc", "primitive_cell_Å": ["3.0779 0.0000 0.0000", "-1.5390 2.6655 0.0000", "0.0000 0.0000 10.0772"], "supercell_matrix": [[0, 4, 0], [2, -1, -1], [-5, -2, 0]], "nearest_image_Å": 12.3}, "run_times": ["a rough start in PBEsol or PBEsol+U, an HSE06 relaxation, and the couplings in HSE06 and then in the three other methods, and in PBEsol on a mesh, in VASP (160 atoms): 4,387 s on 16 vCPUs (AMD EPYC).", "a rough start in PBEsol or PBEsol+U and an HSE06 relaxation of the other state, in VASP (160 atoms): 5,350 s on 16 vCPUs (Intel Xeon)."]}